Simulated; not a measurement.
{"material": "I4/mcm Mo₅Si₃(101) on P-31m Ta₂N(10-10)", "family": "joints between two conductors", "design": {"substrate": "Ta2N", "film": "Mo5Si3", "fit": 1}, "method": "One abrupt interface between two stoichiometric slabs in vacuum, at 0 K, with the film strained to the substrate. Indices are on the axes of each space group's standard setting. Each crystal was relaxed beforehand in r²SCAN+rVV10 in VASP. The learned potential PET-MAD ranked its faces and endings, and with D3 chose the arrangement, and but for magnetic metals and some other magnets set the film's thinning and inner displacements and each slab's far face, which DFT holds as they are. r²SCAN+rVV10 in our DFT code (PAW, 480 eV, dipole correction) relaxed up to 6 Å on each side of the interface, and the same atoms of each slab alone, for up to three pairs of endings. The values are those of the pair with the highest work of separation less the cost of its two cuts, which is the potential's less what the bare slabs gain in DFT.", "check_against_measurements": {"summary": "The works were compared with published values for 30 pairs. The 6 pairs of solid elements, whose values rest on estimated surface energies, were 0.27 J/m² off (root mean square), but the 24 of a metal on a carbide, nitride or boride, mostly measured as liquid drops and then raised by 28% (the median by which the solid metals' calculated surface energies exceed their liquids' measured surface tensions), were 1.3 J/m² too high on average, and their differences hardly beat predicting none (1.15 against 1.26 J/m²). The work functions of 41 faces, nearly all of elements, were 0.31 eV off, and 0.11 eV too low on average. Works between other compounds, and the distance, are unchecked. About a fifth of the library was added after this comparison: most of its magnets, ordered alloys and semimetals, every crystal of over 24 atoms, and those with Pr, Nd or a noble gas.", "properties": {"work of separation": {"bar": "missed, with an error in a change of 1.18 J/m², against a bar of 0.45 and 1.44 for predicting no change", "least_change_taken_as_resolved": "1.45 J/m²"}, "contact potential": {"bar": "missed, with an error in a change of 0.41 eV, against a bar of 0.30 and 0.82 for predicting no change", "least_change_taken_as_resolved": "0.45 eV"}}}, "warnings": ["Nothing tests how far the two crystals would react in time, or whether this interface could be grown. Other faces, endings or oxygen contents can give very different values."], "substrate": {"formula": "Ta2N", "space_group": "P-31m", "lattice_lengths_A": [5.279, 5.279, 4.923], "face": "(10-10)", "cells_in_the_ending": 1, "outer_planes_before_relaxing": "Ta₂N, Ta₂N at 1.5 Å", "on_the_relaxed_bare_face": "each element's outermost atom lies at a depth of 0.0 Å for N and 0.1 Å for Ta", "bare_work_function_eV": 4.27}, "film": {"formula": "Mo5Si3", "space_group": "I4/mcm", "lattice_lengths_A": [9.634, 9.634, 4.892], "face": "(101)", "cells_in_the_ending": 1, "outer_planes_before_relaxing": "Mo, Mo at 0.7 Å, MoSi at 1.2 Å, Mo₂Si at 1.5 Å", "on_the_relaxed_bare_face": "each element's outermost atom lies at a depth of 0.0 Å for Mo and 0.6 Å for Si", "note": "The lattice lengths are the unstrained crystal's, and the bare levels the strained film's.", "bare_work_function_eV": 4.25}, "fit": "1 cell of Mo₅Si₃(101) on 2 of Ta₂N(10-10), with [11-1] along [1-213], in 52.0 Å² and 102 atoms; the film is strained by +2.2% and −2.3% in the plane and +0.3% along its normal", "values": {"work_of_separation_J_per_m2": 4.89, "shortest_distance_across_A": 2.09, "contact_potential_eV": -0.02}, "standard_errors": {}, "definitions": {"work_of_separation_J_per_m2": "The energy to part the interface into two relaxed slabs, with the film still strained.", "shortest_distance_across_A": "The shortest distance between an atom of the substrate and one of the film.", "contact_potential_eV": "The film's work function less the substrate's, on the bare faces that join."}, "search": ["the learned potential PET-MAD, with D3's dispersion, relaxed 48 placings of 3 pairs of endings, and has a work of separation of 5.05 J/m² for this one", "Ta₂N ends, before relaxing and in one cell of its face, in Ta₂N, Ta₂N at 1.5 Å", "Mo₅Si₃ ends, before relaxing and in one cell of its face, in Mo, Mo at 0.7 Å, MoSi at 1.2 Å, Mo₂Si at 1.5 Å"], "other_endings": ["in the same DFT with Mo₅Si₃ ending in Mo, MoSi at 0.5 Å, Mo₂Si at 0.8 Å, Si at 1.1 Å, which ranks 0.22 J/m² behind: contact potential +0.21 eV and work of separation 4.55 J/m², with a bare work function of 4.49 eV for Mo₅Si₃ and Si–N nearest across (its joined cell's furthest atom, of Si, moved 0.44 Å)", "in the same DFT with Mo₅Si₃ ending in MoSi, Mo₂Si at 0.4 Å, Si at 0.7 Å, Mo at 1.1 Å, which ranks 0.58 J/m² behind: contact potential +0.24 eV and work of separation 4.33 J/m², with a bare work function of 4.51 eV for Mo₅Si₃ and Mo–N nearest across (its joined cell's furthest atom, of Ta, moved 0.33 Å)"], "bonding": "shortest distance across 2.09 Å (Mo–N, the film's atom first); contacts within 1.17 times their covalent radii and 0.7 Å of both atoms' shortest: Mo–N 5.8 per nm² at 2.09–2.50 Å, Mo–Ta 17.3 per nm² at 2.61–3.18 Å, Si–Ta 7.7 per nm² at 2.69–2.84 Å", "structure": {"cell_A": [[4.923, 5.279, 0.0], [-4.923, 5.279, 0.0], [0.0, 0.0, 40.32]], "symbols": "Ta Ta N Ta Ta N Ta Ta N Ta Ta N Ta Ta N Ta Ta N Ta Ta N Ta Ta N Ta Ta N Ta Ta N Ta Ta N Ta Ta N Ta Ta N Ta Ta N Ta Ta N Ta Ta N Ta Ta N Ta Ta N Si Mo Mo Si Mo Si Mo Mo Si Mo Mo Si Mo Si Mo Mo Si Mo Mo Si Mo Si Mo Mo Si Mo Mo Si Mo Si Mo Mo Si Mo Mo Si Mo Si Mo Mo Si Mo Mo Si Mo Si Mo Mo", "substrate_atoms": 54, "positions_from_the_learned_potential_A": [[1.42, 4.35, 7.5], [-1.43, 6.21, 7.51], [2.46, 2.64, 7.35], [-1.21, 8.82, 8.88], [1.21, 1.74, 8.88], [-0.0, 5.28, 8.81], [-1.22, 6.14, 10.41], [1.21, 4.42, 10.41], [2.46, 2.64, 10.41], [1.22, 1.77, 11.94], [-1.22, 8.79, 11.94], [2.46, 5.28, 11.94], [-1.21, 6.16, 13.46], [1.21, 4.4, 13.46], [-0.0, 2.64, 13.46], [-1.22, 8.79, 15.0], [1.23, 1.76, 14.98], [-2.46, 5.28, 14.98], [1.22, 4.41, 16.52], [-1.22, 6.17, 16.51], [2.46, 2.66, 16.54], [-1.24, 8.79, 18.12], [1.11, 1.79, 18.0], [-0.02, 10.53, 18.06], [-1.24, 6.26, 19.45], [1.26, 4.37, 19.69], [2.32, 2.6, 19.46], [-3.5, 4.35, 7.5], [3.49, 6.21, 7.51], [2.46, 7.92, 7.35], [-1.21, 3.54, 8.88], [1.21, 7.02, 8.88], [-0.0, 0.0, 8.81], [3.71, 6.14, 10.41], [-3.71, 4.42, 10.41], [-2.46, 2.64, 10.41], [1.22, 7.05, 11.94], [-1.22, 3.51, 11.94], [-2.46, 5.28, 11.94], [3.71, 6.16, 13.46], [-3.71, 4.4, 13.46], [-0.0, 7.92, 13.46], [-1.21, 3.52, 14.99], [1.21, 7.04, 14.98], [2.46, 5.27, 14.98], [-3.73, 4.4, 16.47], [3.7, 6.14, 16.49], [-2.44, 2.65, 16.51], [-1.19, 3.55, 18.03], [1.23, 7.03, 18.0], [0.03, 5.27, 18.1], [3.6, 6.15, 19.5], [-3.52, 4.54, 19.44], [-2.39, 2.7, 19.51], [0.33, 9.61, 32.97], [-2.1, 4.91, 32.63], [-1.35, 7.8, 32.71], [-1.33, 2.51, 32.81], [2.95, 5.31, 32.43], [0.37, 5.73, 32.39], [0.78, 1.29, 31.88], [1.36, 7.86, 31.38], [1.88, 3.38, 30.99], [-0.63, 3.87, 30.65], [-1.32, 6.76, 30.58], [-1.38, 1.49, 30.54], [-0.61, 9.58, 30.41], [-3.03, 4.75, 30.2], [1.35, 5.53, 29.81], [0.84, 1.54, 29.16], [0.31, 7.6, 28.73], [-2.13, 2.81, 28.49], [-1.37, 5.66, 28.37], [3.55, 5.66, 28.37], [2.8, 3.22, 28.28], [0.3, 3.7, 28.02], [-4.09, 4.48, 27.63], [1.35, 5.77, 26.97], [-3.04, 6.54, 26.58], [-0.62, 1.73, 26.32], [-1.37, 4.59, 26.2], [3.55, 4.58, 26.2], [-0.61, 7.44, 26.1], [1.9, 7.93, 25.86], [1.34, 3.42, 25.48], [-4.1, 4.72, 24.79], [0.27, 5.46, 24.41], [2.81, 5.95, 24.18], [-1.39, 3.49, 23.99], [-1.35, 8.8, 24.03], [-2.16, 6.39, 23.95], [0.23, 1.54, 23.55], [0.84, 7.63, 23.36], [1.38, 3.62, 22.69], [-3.06, 4.48, 22.22], [4.32, 4.79, 21.92], [-1.3, 2.59, 21.62], [-1.41, 7.73, 21.83], [-0.62, 5.34, 21.89], [2.04, 5.81, 21.78], [1.33, 1.5, 21.06], [0.83, 7.61, 20.68]], "relaxed_positions_A": [[1.42, 4.35, 7.5], [-1.43, 6.21, 7.51], [2.46, 2.64, 7.35], [-1.21, 8.82, 8.88], [1.21, 1.74, 8.88], [-0.0, 5.28, 8.81], [-1.22, 6.14, 10.41], [1.21, 4.42, 10.41], [2.46, 2.64, 10.41], [1.22, 1.77, 11.94], [-1.22, 8.79, 11.94], [2.46, 5.28, 11.94], [-1.21, 6.16, 13.46], [1.21, 4.4, 13.46], [0.0, 2.64, 13.46], [-1.21, 8.79, 15.0], [1.22, 1.77, 14.98], [-2.46, 5.28, 14.99], [1.22, 4.42, 16.52], [-1.22, 6.17, 16.51], [2.45, 2.65, 16.53], [-1.27, 8.8, 18.12], [1.1, 1.8, 18.01], [-0.05, 10.53, 18.06], [-1.27, 6.2, 19.49], [1.24, 4.36, 19.69], [2.32, 2.6, 19.47], [-3.5, 4.35, 7.5], [3.49, 6.21, 7.51], [2.46, 7.92, 7.35], [-1.21, 3.54, 8.88], [1.21, 7.02, 8.88], [-0.0, 0.0, 8.81], [3.71, 6.14, 10.41], [-3.71, 4.42, 10.41], [-2.46, 2.64, 10.41], [1.22, 7.05, 11.94], [-1.22, 3.51, 11.94], [-2.46, 5.28, 11.94], [3.71, 6.16, 13.46], [-3.71, 4.4, 13.46], [0.0, 7.92, 13.46], [-1.22, 3.52, 14.99], [1.22, 7.04, 14.97], [2.46, 5.27, 14.98], [-3.74, 4.4, 16.48], [3.7, 6.14, 16.5], [-2.46, 2.65, 16.49], [-1.21, 3.54, 18.03], [1.2, 7.05, 17.97], [0.02, 5.26, 18.09], [3.58, 6.17, 19.51], [-3.56, 4.53, 19.44], [-2.42, 2.7, 19.46], [0.42, 9.59, 33.03], [-2.01, 4.89, 32.7], [-1.26, 7.78, 32.77], [-1.25, 2.49, 32.87], [3.03, 5.29, 32.49], [0.45, 5.71, 32.45], [0.86, 1.27, 31.95], [1.44, 7.84, 31.45], [1.97, 3.36, 31.06], [-0.54, 3.86, 30.72], [-1.23, 6.74, 30.65], [-1.3, 1.47, 30.6], [-0.52, 9.56, 30.47], [-2.94, 4.73, 30.27], [1.44, 5.51, 29.88], [0.93, 1.52, 29.23], [0.39, 7.58, 28.8], [-2.04, 2.79, 28.56], [-1.28, 5.64, 28.44], [3.64, 5.64, 28.44], [2.88, 3.2, 28.35], [0.39, 3.69, 28.08], [-4.0, 4.47, 27.7], [1.43, 5.75, 27.03], [-2.96, 6.53, 26.65], [-0.53, 1.71, 26.38], [-1.28, 4.57, 26.27], [3.64, 4.57, 26.27], [-0.5, 7.43, 26.16], [1.99, 7.92, 25.91], [1.43, 3.39, 25.57], [-4.0, 4.72, 24.82], [0.34, 5.44, 24.48], [2.88, 5.93, 24.25], [-1.3, 3.49, 24.03], [-1.27, 8.77, 24.09], [-2.12, 6.39, 24.02], [0.28, 1.53, 23.58], [0.93, 7.61, 23.42], [1.45, 3.62, 22.72], [-2.98, 4.49, 22.23], [4.4, 4.77, 21.99], [-1.25, 2.57, 21.67], [-1.34, 7.7, 21.87], [-0.5, 5.3, 21.96], [2.13, 5.79, 21.79], [1.34, 1.54, 21.06], [0.87, 7.57, 20.69]], "largest_force_eV_per_A": 0.063}, "run_times": ["structure search with the learned potential PET-MAD and D3 (102 atoms): 286 s on 16 vCPUs (AMD EPYC).", "r²SCAN+rVV10 relaxation of a slab in our DFT code, 7 runs (48 to 102 atoms): 55 to 365 s each on 16 vCPUs (Intel Xeon).", "r²SCAN+rVV10 single point of a slab in our DFT code, 7 runs (48 to 102 atoms): 47 to 553 s each on 16 vCPUs (AMD EPYC, Intel Xeon)."]}